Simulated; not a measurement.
{"formula": "ScRhZnGa", "space_group": "F-43m", "property": "orbital make-up of the electronic states", "method": {"name": "r²SCAN, with Löwdin's projections of the states", "program": "our DFT code", "known_error": "In our tests on 61 crystals, our DFT code and VASP agreed within 0.05 eV on a centre and 1 point on a share nine times in ten, but another choice of orbitals often changes a share by 10 to 60% of itself, and typically moves a centre by 0.1 eV, or by 0.3 for an early metal's d and 0.7 for a metal's p."}, "notes": ["Our DFT code projects the states on free atoms' orbitals, made orthogonal by Löwdin's method, and our own script averages over energy, so counts and shares are approximate.", "A shell's centre is the mean energy of the middle 80% of its filled states, over all its element's atoms, and its marks are the means around their 10% and 90% points. Its count includes its share of the bonds, so a formally empty shell has one too.", "In our tests against measurement (in arXiv:1505.05245 and arXiv:2007.11150), r²SCAN put the d states of Zn and Cd 1.6 to 3.2 eV too high.", "Energies are from the Fermi level, and states are counted down to −12 eV, or −17 for Sc 3d, Zn 3d, Ga 4s and Ga 4p. A shell may have gaps between its marks, so its centre is a mean and needn't be a level. Weight in a distant band can pull a mark far out, and the centre too.", "Densities of states are of both spins, and are converged to about 5%, except beside narrow peaks and in dips. Those at the Fermi level are averaged over about 0.1 eV, so beside a steep edge they take in its tail.", "The rest of the states lies in shells that aren't named, such as most elements' outer s, or in no orbital, as between the atoms. Most metals' empty p shells aren't projected on, so their neighbours' counts and shares take in part of that weight.", "The d shell of Sc is wide enough to take in part of the neighbours' states, so its weight in the filled states and at the Fermi level can be too high."], "values": {"filled_shells": {"Sc 3d": {"electrons_per_atom": 2.1, "centre_eV": -2.22, "lower_mark_eV": -6.1, "upper_mark_eV": -0.4}, "Rh 4d": {"electrons_per_atom": 8.5, "centre_eV": -2.37, "lower_mark_eV": -4.3, "upper_mark_eV": -0.9}, "Zn 3d": {"electrons_per_atom": 9.9, "centre_eV": -7.38, "lower_mark_eV": -7.6, "upper_mark_eV": -7.1}, "Ga 4s": {"electrons_per_atom": 1.2, "centre_eV": -6.93, "lower_mark_eV": -8.5, "upper_mark_eV": -3.1}, "Ga 4p": {"electrons_per_atom": 2.6, "centre_eV": -2.92, "lower_mark_eV": -6.1, "upper_mark_eV": -0.6}}, "states_at_the_fermi_level_per_eV_per_atom": 0.33, "mean_states_per_eV_per_atom_in_ranges_from_the_fermi_level": {"−1.5 to 0 eV": 0.6, "−0.3 to 0 eV": 0.39, "0 to 0.3 eV": 0.29, "0 to 1.5 eV": 0.41}, "shares_at_the_fermi_level_percent": {"Sc 3d": 38, "Rh 4d": 33, "Ga 4p": 16, "Ga 4s": 3, "Zn 3d": 1, "the rest": 10}, "states_at_the_fermi_level_per_eV_per_atom_of_its_element": {"Sc 3d": 0.5, "Rh 4d": 0.43, "Zn 3d": 0.009, "Ga 4s": 0.034, "Ga 4p": 0.21}}, "structure": {"cell": {"a": 6.233}, "sites": [["Sc", "4a", 0, 0, 0], ["Rh", "4b", 0.5, 0.5, 0.5], ["Zn", "4c", 0.25, 0.25, 0.25], ["Ga", "4d", 0.75, 0.75, 0.75]], "relaxed_in": "r²SCAN", "starting_structure": "a calculated one from the Alexandria database"}, "ground_state": {"method": "r²SCAN", "program": "our DFT code", "energy_above_hull_meV_per_atom": 104, "magnetic_order": "none"}, "notes_on_the_results": {"notes": ["Within 1.5 eV of the Fermi level the density of states, per eV and atom and averaged over about 0.1 eV, is highest (1.11) at +1.45 eV. Within 1.5 eV of the Fermi level it is lowest (0.16) at +0.75 eV."]}, "run_times": {"this_property": ["Our DFT code, r²SCAN single point with density of states (4 atoms, 10×10×10 k-mesh, 18×18×18 k-mesh for the density of states): 21 s on 4 vCPUs (AMD EPYC)."]}}